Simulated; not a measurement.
{"material": "Pt₃Sn on Si(001)", "family": "metallic compounds on silicon and germanium", "design": {"semiconductor": "Si", "face": "(001)", "contact": "Pt3Sn"}, "name": "Pt₃Sn on Si(001)", "semiconductor": "Si", "semiconductor_face": "(001)", "contact": "Pt3Sn", "contact_structure": "relaxed from COD 1523555", "contact_space_group": "Pm-3m", "spin": "none, so any magnetic order is left out", "terminating_element": null, "segregated_element": null, "method": "Periodic cells of alternating semiconductor and contact, each with two interfaces and its own orientation of the contact, which takes the strain. The learned potential PET-MAD chose each cell's endings and arrangement. Our DFT code then relaxed all but the semiconductor's middle in r²SCAN (PAW, 480 eV). A barrier joins r²SCAN's Fermi level to the bulk's HSE06 band edges through the electrostatic potential in that middle, with spin–orbit coupling in the valence edge. It and the interface energy are means of the cell's two interfaces. The interface energy is against the bulk semiconductor and the strained contact, whose strain energy is the learned potential's, at the chemical potentials given, and against the pure element for any added atoms. A relaxation has settled once its forces are under 0.12 eV/Å and the next step promises under 0.03 eV, or once they are under 0.35 eV/Å and two steps have gained under 0.03 eV.", "check_against_measurements": {"summary": "This method failed its comparison with measurements on such contacts. Against published barriers of 12 compound contacts on Si and Ge, half of them sputtered nitrides and most with one reading, it was 0.30 eV off (root mean square). The difference between two contacts was 0.36 eV off, which is worse than the 0.26 eV of predicting none, and had the right sign in only 7 of 18 pairs that differ by 0.2 eV or more. Three of the nitrides, including the worst miss, had an amorphous layer at the interface, which the calculation lacks, but it fails without them too. SiGe and interface energies are unchecked. So these values are this method's, and aren't known to be a real contact's.", "properties": {}}, "notes": ["every interface is clean and at 0 K; the search lets the outer 3 to 4 Å of each crystal mix, which for a reactive metal can take up most or all of the contact, as that may be only 11 Å thick", "the search is short and can miss the lowest arrangement, and the barriers have no image lowering or band bending", "the k-mesh is shifted to leave out the zone's centre, so states at a band's very edge aren't sampled; a negative barrier means that the Fermi level lies in the band, and its size is rough", "VASP supplied the band edges' small steps from the k-mesh to the true extrema, and the spin–orbit shift"], "caution": "Some of these results are doubtful; see the notes after them.", "electron_barrier_eV": 0.66, "hole_barrier_eV": 0.46, "hse06_band_gap_eV": 1.12, "interface_energy_J_per_m2": -1.17, "values_are": "means over the cells", "cells_without_a_result": 0, "barrier_standard_error_eV": 0.08, "barrier_standard_error_is": "from the 0.14 eV by which such a contact's cells usually scatter", "chemical_potentials_against_the_elements_eV": {"Si": 0.0, "Pt": -0.28, "Sn": -0.85}, "cells": [{"contact_face": "(100)", "contact_strains_percent": [-4.5, -4.5], "area_angstrom2": 59.2, "formula": "Pt47Si80Sn12", "electron_barrier_eV": 0.75, "hole_barrier_eV": 0.37, "interface_energy_J_per_m2": -1.41, "k_mesh": [4, 4, 1], "largest_force_eV_per_angstrom": 0.116, "relaxation_settled": true, "thickest_mixed_layer_angstrom": 5.3, "contact_atoms": 59, "contact_atoms_over_3.6_angstrom_from_the_semiconductors": 25, "structure_from_the_learned_potential": {"lattice_angstrom": [[7.693, 0.0, 0.0], [0.0, 7.693, 0.0], [-0.287, -2.492, 43.354]], "species": ["Sn", "Sn", "Sn", "Sn", "Pt", "Pt", "Pt", "Pt", "Si", "Si", "Pt", "Pt", "Pt", "Si", "Si", "Pt", "Pt", "Pt", "Pt", "Si", "Si", "Pt", "Pt", "Pt", "Si", "Si", "Si", "Si", "Si", "Si", "Si", "Si", "Si", "Si", "Si", "Si", "Si", "Si", "Si", "Si", "Si", "Si", "Si", "Si", "Si", "Si", "Si", "Si", "Si", "Si", "Si", "Si", "Si", "Si", "Si", "Si", "Si", "Si", "Si", "Si", "Si", "Si", "Si", "Si", "Si", "Si", "Si", "Si", "Si", "Si", "Si", "Si", "Si", "Si", "Si", "Si", "Si", "Si", "Si", "Si", "Si", "Si", "Si", "Si", "Si", "Si", "Si", "Si", "Pt", "Si", "Si", "Si", "Pt", "Si", "Pt", "Pt", "Pt", "Si", "Pt", "Pt", "Pt", "Si", "Si", "Si", "Si", "Si", "Pt", "Pt", "Pt", "Pt", "Pt", "Sn", "Sn", "Sn", "Sn", "Pt", "Pt", "Pt", "Pt", "Pt", "Pt", "Pt", "Pt", "Pt", "Sn", "Pt", "Sn", "Pt", "Sn", "Pt", "Sn", "Pt", "Pt", "Pt", "Pt", "Pt", "Pt", "Pt", "Pt"], "cartesian_positions_angstrom": [[1.67, 7.747, -17.552], [5.49, 7.736, -17.413], [1.667, 4.187, -17.391], [5.505, 4.152, -17.212], [7.408, 2.01, -17.143], [3.602, 2.048, -17.141], [3.354, 4.31, -15.27], [7.705, 4.294, -15.257], [7.34, 0.537, -15.2], [3.692, 0.648, -15.151], [1.68, 6.827, -15.092], [5.44, 6.693, -14.925], [1.664, 1.969, -14.948], [5.551, 4.069, -14.135], [1.614, 5.042, -13.517], [6.947, 2.128, -13.484], [4.107, 2.247, -13.375], [6.914, 5.612, -12.85], [3.94, 5.326, -12.756], [5.657, 0.198, -12.739], [1.761, 1.768, -12.55], [0.181, 0.179, -11.68], [3.499, 0.161, -11.672], [0.769, 3.777, -11.589], [3.108, 3.775, -11.231], [7.677, 5.824, -10.398], [3.803, 5.96, -10.285], [0.147, 1.964, -10.148], [3.827, 1.862, -10.106], [5.77, 5.791, -8.959], [1.867, 5.754, -8.925], [5.83, 1.963, -8.882], [1.955, 1.877, -8.684], [5.762, 3.892, -7.526], [5.787, 0.004, -7.536], [1.921, 3.877, -7.472], [1.926, 7.615, -7.439], [3.851, 3.861, -6.129], [3.872, -0.013, -6.129], [-0.013, 3.859, -6.132], [-0.011, -0.011, -6.12], [3.846, 5.77, -4.76], [3.846, 1.923, -4.76], [0.0, 5.77, -4.76], [0.0, 1.923, -4.76], [5.77, 1.923, -3.4], [5.77, 5.77, -3.4], [1.923, 1.923, -3.4], [1.923, 5.77, -3.4], [5.77, 3.846, -2.04], [5.77, 7.693, -2.04], [1.923, 3.846, -2.04], [1.923, 7.693, -2.04], [0.0, 0.0, -0.68], [0.0, 3.846, -0.68], [3.846, 0.0, -0.68], [3.846, 3.846, -0.68], [0.0, 1.923, 0.68], [0.0, 5.77, 0.68], [3.846, 1.923, 0.68], [3.846, 5.77, 0.68], [1.923, 5.77, 2.04], [1.923, 1.923, 2.04], [5.77, 5.77, 2.04], [5.77, 1.923, 2.04], [1.923, 7.693, 3.4], [1.923, 3.846, 3.4], [5.77, 7.693, 3.4], [5.77, 3.846, 3.4], [3.846, 3.846, 4.76], [3.846, 0.0, 4.76], [0.0, 3.846, 4.76], [0.0, 0.0, 4.76], [3.857, 5.762, 6.125], [3.84, 1.926, 6.126], [7.679, 5.758, 6.118], [7.698, 1.937, 6.135], [1.914, 5.773, 7.453], [5.762, 1.897, 7.487], [5.774, 5.713, 7.509], [1.93, 1.954, 7.511], [1.687, 7.671, 8.804], [5.761, 7.652, 8.835], [2.062, 3.908, 8.882], [5.841, 3.79, 8.903], [3.676, 0.061, 10.051], [0.131, 3.778, 10.218], [3.98, 3.873, 10.351], [7.56, 0.059, 10.366], [1.123, 1.851, 11.32], [5.71, 0.908, 11.55], [0.233, 5.684, 11.58], [3.547, 1.899, 11.6], [3.996, 6.008, 11.738], [2.02, 7.187, 12.11], [4.926, 4.098, 12.75], [6.083, 6.642, 12.812], [7.311, 3.321, 12.877], [1.578, 2.08, 13.724], [5.665, 1.647, 13.79], [1.058, 5.036, 13.827], [3.153, 3.742, 14.373], [1.87, 7.448, 14.475], [5.262, 7.24, 15.02], [7.52, 1.592, 15.368], [7.217, 4.55, 15.597], [3.329, 5.878, 15.599], [3.517, 1.176, 15.612], [5.101, 3.545, 15.709], [7.532, 6.884, 15.732], [7.374, 2.971, 17.357], [1.776, 1.355, 17.679], [1.479, 5.461, 17.683], [5.059, 5.404, 17.708], [5.055, 1.538, 17.783], [5.275, 7.286, 19.584], [7.154, 5.34, 19.539], [5.221, 3.471, 19.666], [7.153, 1.539, 19.76], [1.341, 7.308, 19.636], [3.295, 5.402, 19.768], [1.421, 3.441, 19.54], [3.326, 1.51, 19.868], [7.124, 7.268, 21.817], [5.226, 5.375, 21.808], [7.146, 3.494, 21.841], [5.264, 1.532, 21.866], [3.334, 7.3, 21.91], [1.373, 5.38, 21.779], [3.305, 3.453, 21.875], [1.35, 1.524, 21.827], [5.226, 7.328, 24.037], [7.113, 5.366, 23.952], [5.217, 3.397, 24.075], [7.141, 1.528, 24.034], [1.366, 7.312, 23.936], [3.324, 5.366, 23.955], [1.371, 3.424, 23.923], [3.297, 1.528, 24.033]]}, "structure_relaxed_in_r2scan": {"lattice_angstrom": [[7.693, 0.0, 0.0], [0.0, 7.693, 0.0], [-0.078, -2.404, 43.294]], "species": ["Sn", "Sn", "Sn", "Sn", "Pt", "Pt", "Pt", "Pt", "Si", "Si", "Pt", "Pt", "Pt", "Si", "Si", "Pt", "Pt", "Pt", "Pt", "Si", "Si", "Pt", "Pt", "Pt", "Si", "Si", "Si", "Si", "Si", "Si", "Si", "Si", "Si", "Si", "Si", "Si", "Si", "Si", "Si", "Si", "Si", "Si", "Si", "Si", "Si", "Si", "Si", "Si", "Si", "Si", "Si", "Si", "Si", "Si", "Si", "Si", "Si", "Si", "Si", "Si", "Si", "Si", "Si", "Si", "Si", "Si", "Si", "Si", "Si", "Si", "Si", "Si", "Si", "Si", "Si", "Si", "Si", "Si", "Si", "Si", "Si", "Si", "Si", "Si", "Si", "Si", "Si", "Si", "Pt", "Si", "Si", "Si", "Pt", "Si", "Pt", "Pt", "Pt", "Si", "Pt", "Pt", "Pt", "Si", "Si", "Si", "Si", "Si", "Pt", "Pt", "Pt", "Pt", "Pt", "Sn", "Sn", "Sn", "Sn", "Pt", "Pt", "Pt", "Pt", "Pt", "Pt", "Pt", "Pt", "Pt", "Sn", "Pt", "Sn", "Pt", "Sn", "Pt", "Sn", "Pt", "Pt", "Pt", "Pt", "Pt", "Pt", "Pt", "Pt"], "cartesian_positions_angstrom": [[1.645, 7.722, -17.593], [5.442, 7.769, -17.399], [1.626, 4.233, -17.412], [5.496, 4.181, -17.185], [7.444, 1.977, -17.118], [3.483, 2.076, -17.124], [3.32, 4.274, -15.27], [7.684, 4.213, -15.248], [7.309, 0.505, -15.195], [3.618, 0.624, -15.181], [1.63, 6.804, -15.107], [5.38, 6.759, -14.907], [1.625, 1.93, -14.938], [5.516, 4.064, -14.122], [1.61, 4.995, -13.546], [6.903, 2.082, -13.499], [4.105, 2.202, -13.44], [6.918, 5.61, -12.918], [3.925, 5.348, -12.763], [5.604, 0.199, -12.674], [1.702, 1.692, -12.529], [0.068, 0.182, -11.589], [3.496, 0.212, -11.612], [0.759, 3.778, -11.614], [3.113, 3.686, -11.362], [7.64, 5.785, -10.407], [3.813, 5.982, -10.306], [0.114, 1.993, -10.114], [3.823, 1.902, -10.036], [5.761, 5.789, -8.972], [1.86, 5.733, -8.968], [5.824, 1.964, -8.844], [1.934, 1.869, -8.67], [5.758, 3.906, -7.517], [5.78, -0.011, -7.535], [1.916, 3.879, -7.475], [1.927, 7.586, -7.456], [3.846, 3.862, -6.127], [3.868, -0.014, -6.13], [-0.015, 3.862, -6.13], [-0.01, -0.017, -6.127], [3.846, 5.77, -4.76], [3.846, 1.923, -4.76], [0.0, 5.77, -4.76], [0.0, 1.923, -4.76], [5.77, 1.923, -3.4], [5.77, 5.77, -3.4], [1.923, 1.923, -3.4], [1.923, 5.77, -3.4], [5.77, 3.846, -2.04], [5.77, 7.693, -2.04], [1.923, 3.846, -2.04], [1.923, 7.693, -2.04], [0.0, 0.0, -0.68], [0.0, 3.846, -0.68], [3.846, 0.0, -0.68], [3.846, 3.846, -0.68], [0.0, 1.923, 0.68], [0.0, 5.77, 0.68], [3.846, 1.923, 0.68], [3.846, 5.77, 0.68], [1.923, 5.77, 2.04], [1.923, 1.923, 2.04], [5.77, 5.77, 2.04], [5.77, 1.923, 2.04], [1.923, 7.693, 3.4], [1.923, 3.846, 3.4], [5.77, 7.693, 3.4], [5.77, 3.846, 3.4], [3.846, 3.846, 4.76], [3.846, 0.0, 4.76], [0.0, 3.846, 4.76], [0.0, 0.0, 4.76], [3.86, 5.762, 6.118], [3.842, 1.935, 6.132], [7.685, 5.754, 6.117], [7.699, 1.939, 6.145], [1.925, 5.777, 7.453], [5.759, 1.911, 7.504], [5.77, 5.716, 7.493], [1.933, 1.987, 7.531], [1.784, 7.684, 8.783], [5.797, 7.643, 8.816], [2.032, 3.942, 8.933], [5.839, 3.815, 8.914], [3.76, 0.02, 10.024], [0.074, 3.956, 10.281], [3.976, 3.821, 10.364], [7.62, 0.275, 10.255], [1.201, 1.959, 11.304], [5.801, 0.821, 11.638], [0.018, 5.972, 11.61], [3.597, 1.834, 11.576], [3.971, 5.98, 11.777], [2.036, 7.214, 12.017], [4.883, 4.039, 12.73], [5.857, 6.622, 13.057], [7.348, 3.525, 12.729], [1.593, 2.307, 13.669], [5.868, 1.734, 13.816], [1.121, 5.194, 13.793], [3.192, 3.856, 14.45], [1.967, 7.66, 14.346], [5.329, 7.527, 15.282], [7.675, 1.832, 15.404], [7.311, 4.805, 15.537], [3.43, 6.075, 15.482], [3.561, 1.452, 15.527], [5.249, 3.764, 15.624], [7.652, 7.134, 15.584], [7.451, 3.26, 17.337], [1.879, 1.542, 17.648], [1.654, 5.682, 17.589], [5.172, 5.581, 17.682], [5.216, 1.651, 17.727], [5.455, 7.452, 19.562], [7.33, 5.495, 19.428], [5.408, 3.613, 19.573], [7.349, 1.713, 19.723], [1.516, 7.466, 19.549], [3.464, 5.568, 19.729], [1.61, 3.617, 19.382], [3.495, 1.672, 19.825], [7.273, 7.426, 21.767], [5.409, 5.5, 21.716], [7.349, 3.682, 21.783], [5.443, 1.727, 21.825], [3.579, 7.46, 21.879], [1.544, 5.574, 21.704], [3.439, 3.631, 21.765], [1.526, 1.648, 21.76], [5.399, 7.465, 24.143], [7.279, 5.519, 23.868], [5.415, 3.519, 24.093], [7.315, 1.628, 23.943], [1.558, 7.439, 23.865], [3.526, 5.494, 23.864], [1.554, 3.532, 23.842], [3.49, 1.664, 23.921]]}}, {"contact_face": "(110)", "contact_strains_percent": [1.4, -4.5], "area_angstrom2": 88.8, "formula": "Pt58Si114Sn16", "electron_barrier_eV": 0.58, "hole_barrier_eV": 0.54, "interface_energy_J_per_m2": -0.96, "k_mesh": [4, 2, 1], "largest_force_eV_per_angstrom": 0.117, "relaxation_settled": true, "thickest_mixed_layer_angstrom": 3.9, "contact_atoms": 74, "contact_atoms_over_3.6_angstrom_from_the_semiconductors": 27, "structure_from_the_learned_potential": {"lattice_angstrom": [[7.693, 0.0, 0.0], [0.0, 11.539, 0.0], [-3.181, -0.467, 38.98]], "species": ["Pt", "Pt", "Pt", "Pt", "Pt", "Pt", "Pt", "Pt", "Sn", "Sn", "Sn", "Sn", "Pt", "Pt", "Pt", "Si", "Si", "Pt", "Si", "Si", "Pt", "Si", "Pt", "Pt", "Pt", "Si", "Pt", "Pt", "Pt", "Pt", "Si", "Si", "Pt", "Si", "Si", "Si", "Si", "Si", "Si", "Si", "Si", "Si", "Si", "Si", "Si", "Si", "Si", "Si", "Si", "Si", "Si", "Si", "Si", "Si", "Si", "Si", "Si", "Si", "Si", "Si", "Si", "Si", "Si", "Si", "Si", "Si", "Si", "Si", "Si", "Si", "Si", "Si", "Si", "Si", "Si", "Si", "Si", "Si", "Si", "Si", "Si", "Si", "Si", "Si", "Si", "Si", "Si", "Si", "Si", "Si", "Si", "Si", "Si", "Si", "Si", "Si", "Si", "Si", "Si", "Si", "Si", "Si", "Si", "Si", "Si", "Si", "Si", "Si", "Si", "Si", "Si", "Si", "Si", "Si", "Si", "Si", "Si", "Si", "Si", "Si", "Si", "Si", "Si", "Si", "Si", "Si", "Si", "Si", "Si", "Pt", "Si", "Si", "Pt", "Pt", "Pt", "Si", "Pt", "Pt", "Pt", "Si", "Si", "Si", "Pt", "Pt", "Pt", "Pt", "Pt", "Pt", "Si", "Si", "Si", "Si", "Sn", "Sn", "Sn", "Sn", "Pt", "Pt", "Pt", "Pt", "Pt", "Pt", "Pt", "Pt", "Pt", "Pt", "Pt", "Pt", "Sn", "Sn", "Sn", "Sn", "Pt", "Pt", "Pt", "Pt", "Pt", "Pt", "Pt", "Pt", "Pt", "Pt", "Pt", "Pt", "Sn", "Sn", "Sn", "Sn"], "cartesian_positions_angstrom": [[4.264, 2.69, -15.717], [4.177, 5.561, -15.695], [4.372, 11.332, -15.479], [4.21, 8.465, -15.514], [0.436, 2.72, -15.482], [0.464, 5.577, -15.469], [0.459, 8.443, -15.412], [0.369, 11.354, -15.239], [6.116, 6.913, -14.28], [6.13, 1.421, -14.164], [2.448, 1.254, -14.164], [2.437, 6.906, -14.08], [5.753, 4.18, -13.834], [2.755, 4.012, -13.803], [6.099, 9.692, -13.68], [0.927, 9.772, -13.456], [0.459, 4.155, -13.524], [3.307, 10.038, -13.278], [5.133, 11.114, -11.986], [4.286, 4.001, -11.944], [7.574, 8.136, -11.759], [5.093, 8.512, -11.762], [7.561, 11.34, -11.685], [5.611, 6.138, -11.677], [2.812, 7.794, -11.605], [2.221, 11.316, -11.596], [5.492, 1.884, -11.5], [2.509, 2.153, -11.45], [7.24, 3.92, -11.398], [2.091, 4.922, -11.199], [0.163, 1.838, -10.426], [0.071, 6.132, -10.422], [3.846, 10.061, -10.25], [3.773, 6.187, -10.153], [7.715, 9.672, -10.01], [3.916, 0.944, -9.872], [5.823, 5.846, -8.945], [5.911, 1.895, -8.9], [1.946, 1.885, -8.85], [2.005, 9.61, -8.81], [5.709, 9.656, -8.807], [1.848, 5.736, -8.833], [5.743, 3.866, -7.603], [5.77, 7.713, -7.486], [1.917, 3.816, -7.494], [5.827, 0.015, -7.441], [1.925, 7.684, -7.477], [1.912, 11.511, -7.434], [3.864, 0.016, -6.118], [3.855, 3.849, -6.15], [3.848, 7.68, -6.122], [0.018, 0.006, -6.076], [-0.034, 3.84, -6.159], [-0.001, 7.693, -6.122], [3.846, 1.923, -4.76], [3.846, 5.77, -4.76], [3.846, 9.616, -4.76], [0.0, 1.923, -4.76], [0.0, 5.77, -4.76], [0.0, 9.616, -4.76], [5.77, 9.616, -3.4], [5.77, 1.923, -3.4], [5.77, 5.77, -3.4], [1.923, 9.616, -3.4], [1.923, 1.923, -3.4], [1.923, 5.77, -3.4], [5.77, 11.539, -2.04], [5.77, 3.846, -2.04], [5.77, 7.693, -2.04], [1.923, 11.539, -2.04], [1.923, 3.846, -2.04], [1.923, 7.693, -2.04], [0.0, 7.693, -0.68], [0.0, 0.0, -0.68], [0.0, 3.846, -0.68], [3.846, 7.693, -0.68], [3.846, 0.0, -0.68], [3.846, 3.846, -0.68], [0.0, 9.616, 0.68], [0.0, 1.923, 0.68], [0.0, 5.77, 0.68], [3.846, 9.616, 0.68], [3.846, 1.923, 0.68], [3.846, 5.77, 0.68], [1.923, 5.77, 2.04], [1.923, 9.616, 2.04], [1.923, 1.923, 2.04], [5.77, 5.77, 2.04], [5.77, 9.616, 2.04], [5.77, 1.923, 2.04], [1.923, 7.693, 3.4], [1.923, 11.539, 3.4], [1.923, 3.846, 3.4], [5.77, 7.693, 3.4], [5.77, 11.539, 3.4], [5.77, 3.846, 3.4], [3.846, 3.846, 4.76], [3.846, 7.693, 4.76], [3.846, 0.0, 4.76], [0.0, 3.846, 4.76], [0.0, 7.693, 4.76], [0.0, 0.0, 4.76], [3.83, 5.769, 6.133], [3.843, 9.617, 6.089], [3.868, 1.927, 6.147], [7.684, 5.753, 6.136], [7.693, 9.62, 6.098], [7.695, 1.928, 6.142], [5.76, 9.582, 7.428], [1.928, 9.649, 7.441], [5.751, 5.762, 7.496], [1.934, 1.952, 7.511], [1.91, 5.736, 7.519], [5.79, 1.913, 7.54], [1.79, 7.728, 8.772], [5.808, 11.445, 8.831], [5.698, 7.702, 8.833], [2.035, 0.011, 8.846], [5.758, 3.869, 8.904], [1.962, 3.83, 8.967], [3.691, 7.709, 10.077], [0.092, 11.483, 10.14], [7.606, 7.866, 10.196], [7.685, 3.994, 10.269], [3.958, 11.51, 10.264], [3.91, 3.576, 10.356], [6.94, 1.862, 11.243], [3.75, 9.522, 11.539], [7.426, 5.998, 11.602], [4.631, 1.663, 11.724], [7.46, 9.612, 11.852], [3.496, 6.39, 11.958], [0.762, 0.278, 12.445], [0.543, 3.269, 12.636], [3.758, 4.105, 12.683], [2.528, 1.963, 12.803], [5.511, 9.169, 13.062], [5.551, 6.359, 13.047], [1.534, 5.744, 13.05], [2.003, 9.754, 13.142], [4.956, 11.41, 13.331], [6.022, 3.957, 13.438], [0.333, 8.082, 13.774], [6.514, 1.556, 14.166], [3.237, 7.792, 14.165], [2.709, 0.225, 14.454], [7.142, 5.566, 15.102], [3.138, 5.182, 15.229], [0.624, 0.78, 15.591], [4.99, 6.648, 15.572], [1.442, 6.819, 15.621], [4.866, 0.699, 15.701], [2.912, 2.71, 15.814], [6.864, 9.33, 15.855], [3.064, 9.568, 16.217], [6.746, 3.298, 16.285], [0.845, 10.824, 17.401], [1.127, 5.115, 17.413], [5.188, 10.777, 17.492], [4.889, 5.099, 17.475], [5.127, 7.996, 17.516], [1.073, 2.194, 17.593], [1.014, 8.023, 17.602], [4.771, 2.145, 17.657], [3.019, 9.464, 18.983], [2.973, 3.72, 19.039], [6.875, 9.39, 19.246], [6.816, 3.661, 19.036], [3.018, 6.559, 18.911], [2.957, 0.644, 19.02], [6.868, 6.466, 18.964], [6.844, 0.746, 19.099], [4.924, 5.111, 20.489], [4.902, 10.827, 20.535], [1.06, 5.137, 20.421], [1.112, 10.833, 20.537], [4.869, 7.955, 20.472], [4.9, 2.194, 20.509], [1.152, 7.982, 20.515], [1.074, 2.182, 20.433], [3.005, 6.518, 21.924], [3.029, 0.753, 21.926], [6.825, 6.607, 21.895], [6.827, 0.685, 21.974], [3.012, 3.668, 21.904], [3.048, 9.399, 22.026], [6.822, 3.642, 21.878], [6.832, 9.439, 22.054]]}, "structure_relaxed_in_r2scan": {"lattice_angstrom": [[7.693, 0.0, 0.0], [0.0, 11.539, 0.0], [-2.986, -0.816, 39.118]], "species": ["Pt", "Pt", "Pt", "Pt", "Pt", "Pt", "Pt", "Pt", "Sn", "Sn", "Sn", "Sn", "Pt", "Pt", "Pt", "Si", "Si", "Pt", "Si", "Si", "Pt", "Si", "Pt", "Pt", "Pt", "Si", "Pt", "Pt", "Pt", "Pt", "Si", "Si", "Pt", "Si", "Si", "Si", "Si", "Si", "Si", "Si", "Si", "Si", "Si", "Si", "Si", "Si", "Si", "Si", "Si", "Si", "Si", "Si", "Si", "Si", "Si", "Si", "Si", "Si", "Si", "Si", "Si", "Si", "Si", "Si", "Si", "Si", "Si", "Si", "Si", "Si", "Si", "Si", "Si", "Si", "Si", "Si", "Si", "Si", "Si", "Si", "Si", "Si", "Si", "Si", "Si", "Si", "Si", "Si", "Si", "Si", "Si", "Si", "Si", "Si", "Si", "Si", "Si", "Si", "Si", "Si", "Si", "Si", "Si", "Si", "Si", "Si", "Si", "Si", "Si", "Si", "Si", "Si", "Si", "Si", "Si", "Si", "Si", "Si", "Si", "Si", "Si", "Si", "Si", "Si", "Si", "Si", "Si", "Si", "Si", "Pt", "Si", "Si", "Pt", "Pt", "Pt", "Si", "Pt", "Pt", "Pt", "Si", "Si", "Si", "Pt", "Pt", "Pt", "Pt", "Pt", "Pt", "Si", "Si", "Si", "Si", "Sn", "Sn", "Sn", "Sn", "Pt", "Pt", "Pt", "Pt", "Pt", "Pt", "Pt", "Pt", "Pt", "Pt", "Pt", "Pt", "Sn", "Sn", "Sn", "Sn", "Pt", "Pt", "Pt", "Pt", "Pt", "Pt", "Pt", "Pt", "Pt", "Pt", "Pt", "Pt", "Sn", "Sn", "Sn", "Sn"], "cartesian_positions_angstrom": [[4.15, 3.002, -15.779], [4.038, 5.86, -15.817], [3.96, 11.636, -15.494], [4.347, 8.76, -15.612], [0.061, 3.061, -15.614], [0.658, 5.918, -15.498], [0.324, 8.774, -15.531], [0.28, 11.748, -15.275], [6.082, 6.913, -14.376], [5.884, 1.497, -14.208], [2.243, 1.742, -14.208], [2.442, 7.41, -14.135], [5.738, 4.248, -13.872], [2.805, 4.542, -13.798], [6.132, 9.504, -13.543], [0.88, 10.155, -13.654], [0.487, 4.387, -13.679], [3.307, 10.026, -13.305], [5.1, 11.14, -12.091], [4.295, 3.993, -11.969], [7.628, 8.066, -11.607], [5.102, 8.448, -11.648], [7.517, 11.355, -11.694], [5.602, 6.071, -11.577], [2.788, 7.83, -11.506], [2.198, 11.376, -11.705], [5.503, 1.904, -11.466], [2.449, 2.189, -11.505], [7.369, 3.93, -11.555], [2.181, 5.001, -11.174], [0.154, 1.859, -10.447], [0.093, 6.077, -10.389], [3.818, 10.122, -10.315], [3.77, 6.284, -10.056], [7.735, 9.709, -9.999], [3.869, 0.996, -9.905], [5.837, 5.846, -8.916], [5.864, 1.918, -8.903], [1.924, 1.874, -8.834], [2.014, 9.64, -8.811], [5.688, 9.694, -8.865], [1.844, 5.696, -8.776], [5.741, 3.868, -7.579], [5.776, 7.759, -7.513], [1.914, 3.779, -7.455], [5.821, 0.027, -7.465], [1.924, 7.708, -7.497], [1.908, 11.514, -7.422], [3.866, 0.017, -6.122], [3.857, 3.844, -6.136], [3.851, 7.678, -6.137], [0.009, 0.002, -6.082], [-0.04, 3.836, -6.144], [0.001, 7.696, -6.135], [3.846, 1.923, -4.76], [3.846, 5.77, -4.76], [3.846, 9.616, -4.76], [0.0, 1.923, -4.76], [0.0, 5.77, -4.76], [0.0, 9.616, -4.76], [5.77, 9.616, -3.4], [5.77, 1.923, -3.4], [5.77, 5.77, -3.4], [1.923, 9.616, -3.4], [1.923, 1.923, -3.4], [1.923, 5.77, -3.4], [5.77, 11.539, -2.04], [5.77, 3.846, -2.04], [5.77, 7.693, -2.04], [1.923, 11.539, -2.04], [1.923, 3.846, -2.04], [1.923, 7.693, -2.04], [0.0, 7.693, -0.68], [0.0, 0.0, -0.68], [0.0, 3.846, -0.68], [3.846, 7.693, -0.68], [3.846, 0.0, -0.68], [3.846, 3.846, -0.68], [0.0, 9.616, 0.68], [0.0, 1.923, 0.68], [0.0, 5.77, 0.68], [3.846, 9.616, 0.68], [3.846, 1.923, 0.68], [3.846, 5.77, 0.68], [1.923, 5.77, 2.04], [1.923, 9.616, 2.04], [1.923, 1.923, 2.04], [5.77, 5.77, 2.04], [5.77, 9.616, 2.04], [5.77, 1.923, 2.04], [1.923, 7.693, 3.4], [1.923, 11.539, 3.4], [1.923, 3.846, 3.4], [5.77, 7.693, 3.4], [5.77, 11.539, 3.4], [5.77, 3.846, 3.4], [3.846, 3.846, 4.76], [3.846, 7.693, 4.76], [3.846, 0.0, 4.76], [0.0, 3.846, 4.76], [0.0, 7.693, 4.76], [0.0, 0.0, 4.76], [3.834, 5.773, 6.148], [3.828, 9.615, 6.075], [3.866, 1.932, 6.149], [7.688, 5.75, 6.141], [7.68, 9.618, 6.098], [7.703, 1.931, 6.138], [5.733, 9.558, 7.417], [1.922, 9.667, 7.427], [5.763, 5.738, 7.515], [1.932, 1.996, 7.519], [1.906, 5.742, 7.535], [5.798, 1.904, 7.53], [1.803, 7.76, 8.762], [5.781, 11.423, 8.797], [5.709, 7.693, 8.843], [2.039, 0.04, 8.812], [5.763, 3.835, 8.925], [1.963, 3.856, 9.022], [3.697, 7.687, 10.083], [0.069, 11.564, 10.069], [7.624, 7.97, 10.188], [7.667, 4.094, 10.304], [3.938, 11.535, 10.222], [3.924, 3.556, 10.395], [6.793, 1.788, 11.238], [3.754, 9.555, 11.451], [7.476, 6.104, 11.571], [4.507, 1.617, 11.818], [7.516, 9.618, 11.953], [3.506, 6.422, 12.007], [0.81, 0.217, 12.335], [0.432, 3.154, 12.515], [3.938, 4.183, 12.733], [2.509, 2.291, 13.053], [5.502, 9.168, 12.994], [5.625, 6.444, 13.063], [1.525, 5.673, 13.077], [2.111, 9.723, 13.157], [5.151, 11.407, 13.316], [6.181, 4.067, 13.504], [0.343, 8.054, 13.802], [6.72, 1.413, 14.265], [3.228, 7.759, 14.176], [2.852, 0.261, 14.277], [7.115, 5.583, 15.194], [3.158, 5.129, 15.255], [0.841, 0.676, 15.676], [4.952, 6.628, 15.588], [1.485, 6.748, 15.672], [5.001, 0.621, 15.731], [3.048, 2.649, 15.824], [6.961, 9.203, 15.976], [3.092, 9.615, 16.206], [6.895, 3.234, 16.306], [0.909, 10.712, 17.465], [1.113, 5.055, 17.434], [5.234, 10.691, 17.506], [5.041, 5.091, 17.487], [5.068, 7.964, 17.503], [1.241, 2.127, 17.62], [1.196, 7.944, 17.666], [4.877, 2.121, 17.64], [3.071, 9.505, 19.046], [3.065, 3.763, 19.062], [6.93, 9.222, 19.313], [6.895, 3.5, 19.079], [3.094, 6.455, 18.952], [3.041, 0.611, 19.064], [6.913, 6.495, 18.97], [6.902, 0.689, 19.111], [5.134, 5.061, 20.548], [5.028, 10.793, 20.563], [1.015, 5.123, 20.444], [1.056, 10.821, 20.569], [4.82, 7.899, 20.507], [4.845, 2.129, 20.521], [1.368, 7.958, 20.597], [1.226, 2.144, 20.47], [3.156, 6.318, 21.989], [3.021, 0.559, 22.02], [6.959, 6.728, 21.932], [6.808, 0.786, 22.019], [3.05, 3.643, 21.878], [3.133, 9.422, 22.106], [6.89, 3.509, 21.915], [6.897, 9.408, 22.123]]}}, {"contact_face": "(100)", "contact_strains_percent": [-4.5, -4.5], "area_angstrom2": 74.0, "formula": "Pt56Si87Sn15", "electron_barrier_eV": 0.66, "hole_barrier_eV": 0.46, "interface_energy_J_per_m2": -1.16, "rough_electron_barriers_at_the_semiconductors_upper_and_lower_faces_from_the_field_in_its_middle_eV": [0.73, 0.58], "depth_of_the_deepest_atom_whose_bonding_differs_from_the_bulks_angstrom": 4.2, "k_mesh": [4, 4, 1], "largest_force_eV_per_angstrom": 0.343, "relaxation_settled": true, "thickest_mixed_layer_angstrom": 3.5, "contact_atoms": 71, "contact_atoms_over_3.6_angstrom_from_the_semiconductors": 35, "structure_from_the_learned_potential": {"lattice_angstrom": [[3.846, 7.693, 0.0], [-7.693, 3.846, 0.0], [-4.74, -1.052, 39.184]], "species": ["Sn", "Sn", "Sn", "Sn", "Sn", "Pt", "Pt", "Pt", "Pt", "Si", "Pt", "Pt", "Pt", "Pt", "Si", "Si", "Si", "Si", "Pt", "Si", "Pt", "Pt", "Si", "Si", "Si", "Pt", "Pt", "Pt", "Pt", "Si", "Si", "Si", "Si", "Si", "Si", "Si", "Si", "Si", "Si", "Si", "Si", "Si", "Si", "Si", "Si", "Si", "Si", "Si", "Si", "Si", "Si", "Si", "Si", "Si", "Si", "Si", "Si", "Si", "Si", "Si", "Si", "Si", "Si", "Si", "Si", "Si", "Si", "Si", "Si", "Si", "Si", "Si", "Si", "Si", "Si", "Si", "Si", "Si", "Si", "Si", "Si", "Si", "Si", "Si", "Si", "Si", "Si", "Si", "Si", "Si", "Si", "Si", "Si", "Si", "Si", "Si", "Si", "Si", "Si", "Pt", "Si", "Pt", "Pt", "Pt", "Pt", "Pt", "Si", "Si", "Pt", "Si", "Si", "Si", "Pt", "Si", "Pt", "Pt", "Si", "Pt", "Pt", "Pt", "Pt", "Pt", "Pt", "Sn", "Sn", "Sn", "Sn", "Sn", "Pt", "Pt", "Pt", "Pt", "Pt", "Pt", "Pt", "Pt", "Pt", "Pt", "Sn", "Sn", "Sn", "Sn", "Sn", "Pt", "Pt", "Pt", "Pt", "Pt", "Pt", "Pt", "Pt", "Pt", "Pt", "Pt", "Pt", "Pt", "Pt", "Pt"], "cartesian_positions_angstrom": [[0.606, 4.893, -15.447], [-4.054, 10.856, -15.391], [-4.897, 5.599, -15.324], [-2.666, 2.543, -15.338], [-1.64, 8.317, -15.274], [-2.127, 5.671, -15.427], [0.001, 2.102, -15.099], [-2.945, 9.633, -13.266], [-0.05, 9.287, -13.209], [-1.382, 5.722, -13.258], [2.743, 7.978, -13.018], [-6.02, 4.552, -12.918], [0.722, 4.775, -12.817], [-3.647, 5.876, -12.865], [-4.599, 8.16, -12.764], [-0.107, 2.469, -12.757], [0.703, 7.123, -12.286], [-3.942, 3.678, -11.918], [-1.753, 7.594, -11.766], [-3.432, 11.019, -11.206], [-2.089, 2.362, -11.186], [-5.768, 6.772, -11.1], [-0.288, 3.747, -10.602], [-3.463, 6.438, -10.421], [-0.158, 8.731, -10.365], [-3.957, 8.866, -10.286], [-0.087, 5.982, -10.169], [2.159, 7.576, -10.081], [-5.389, 4.149, -9.97], [-1.988, 9.522, -9.051], [-6.501, 5.996, -8.878], [-1.225, 2.003, -8.87], [1.855, 5.565, -8.831], [-1.921, 5.774, -8.75], [-5.751, 3.816, -7.596], [2.003, 7.657, -7.537], [-1.94, 3.803, -7.471], [-1.926, 7.721, -7.455], [-5.833, 7.636, -7.356], [0.045, 7.712, -6.165], [-3.872, 3.828, -6.152], [-3.845, 7.688, -6.106], [-7.646, 3.836, -6.168], [-0.062, 3.865, -6.059], [0.0, 9.616, -4.76], [-3.846, 5.77, -4.76], [-3.846, 9.616, -4.76], [0.0, 1.923, -4.76], [0.0, 5.77, -4.76], [1.923, 5.77, -3.4], [-1.923, 1.923, -3.4], [-1.923, 5.77, -3.4], [-1.923, 9.616, -3.4], [-5.77, 5.77, -3.4], [1.923, 7.693, -2.04], [-1.923, 3.846, -2.04], [-1.923, 7.693, -2.04], [-5.77, 3.846, -2.04], [-5.77, 7.693, -2.04], [-3.846, 7.693, -0.68], [-7.693, 3.846, -0.68], [0.0, 3.846, -0.68], [0.0, 7.693, -0.68], [-3.846, 3.846, -0.68], [-3.846, 9.616, 0.68], [0.0, 1.923, 0.68], [0.0, 5.77, 0.68], [0.0, 9.616, 0.68], [-3.846, 5.77, 0.68], [-1.923, 5.77, 2.04], [-1.923, 9.616, 2.04], [-5.77, 5.77, 2.04], [1.923, 5.77, 2.04], [-1.923, 1.923, 2.04], [-1.923, 7.693, 3.4], [-5.77, 3.846, 3.4], [-5.77, 7.693, 3.4], [1.923, 7.693, 3.4], [-1.923, 3.846, 3.4], [0.0, 3.846, 4.76], [0.0, 7.693, 4.76], [-3.846, 3.846, 4.76], [-3.846, 7.693, 4.76], [-3.846, 11.539, 4.76], [0.03, 5.761, 6.094], [0.023, 9.621, 6.142], [-3.826, 5.767, 6.13], [-3.795, 9.619, 6.137], [-0.095, 1.922, 6.13], [-5.834, 5.764, 7.393], [1.958, 5.767, 7.447], [-1.869, 5.757, 7.451], [-1.865, 9.564, 7.538], [-1.98, 1.982, 7.622], [1.795, 7.644, 8.847], [-5.369, 3.81, 8.841], [1.943, 3.826, 8.805], [-1.756, 7.632, 8.916], [-1.926, 3.996, 9.0], [0.897, 1.673, 9.744], [-3.786, 7.169, 10.008], [0.128, 4.314, 10.331], [0.023, 7.16, 10.408], [-3.774, 4.734, 10.468], [-1.084, 9.708, 10.66], [2.835, 7.596, 10.919], [-6.318, 3.788, 11.324], [-1.735, 5.45, 11.4], [-3.64, 8.778, 11.754], [1.768, 5.469, 11.709], [1.002, 8.936, 11.808], [0.634, 2.642, 11.983], [-5.36, 5.197, 13.037], [-3.842, 6.962, 13.159], [-1.497, 7.23, 12.961], [-3.422, 3.233, 13.007], [-1.595, 9.674, 13.233], [-0.269, 4.598, 13.194], [-1.055, 1.853, 13.382], [1.22, 7.1, 13.386], [-3.606, 10.953, 13.466], [-0.712, 8.771, 15.283], [-4.354, 6.732, 15.43], [0.709, 3.092, 15.28], [-0.979, 6.034, 15.413], [-3.578, 9.312, 15.548], [-4.174, 3.926, 15.475], [2.081, 8.325, 15.647], [0.064, 4.591, 17.453], [-2.294, 7.694, 17.491], [3.113, 6.882, 17.566], [-3.026, 2.302, 17.456], [-5.327, 5.346, 17.62], [-2.606, 5.016, 17.278], [-5.001, 8.073, 17.713], [0.395, 7.265, 17.533], [-1.868, 10.386, 17.357], [-0.288, 1.903, 17.489], [-1.062, 6.156, 19.656], [-3.404, 9.142, 19.693], [1.957, 8.486, 19.614], [-4.208, 3.806, 19.653], [1.185, 3.052, 19.643], [-1.577, 3.533, 19.557], [-3.685, 6.438, 19.654], [1.602, 5.825, 19.766], [-0.722, 8.86, 19.678], [-6.872, 4.07, 19.625], [0.035, 4.531, 21.794], [-2.283, 7.645, 21.806], [3.097, 6.906, 21.941], [-3.018, 2.232, 21.899], [-5.328, 5.392, 21.654], [-2.644, 4.957, 21.914], [-4.95, 8.048, 21.802], [0.401, 7.233, 21.892], [-1.89, 10.351, 21.862], [-0.384, 1.902, 21.569]]}, "structure_relaxed_in_r2scan": {"lattice_angstrom": [[3.846, 7.693, 0.0], [-7.693, 3.846, 0.0], [-4.716, -1.0, 39.152]], "species": ["Sn", "Sn", "Sn", "Sn", "Sn", "Pt", "Pt", "Pt", "Pt", "Si", "Pt", "Pt", "Pt", "Pt", "Si", "Si", "Si", "Si", "Pt", "Si", "Pt", "Pt", "Si", "Si", "Si", "Pt", "Pt", "Pt", "Pt", "Si", "Si", "Si", "Si", "Si", "Si", "Si", "Si", "Si", "Si", "Si", "Si", "Si", "Si", "Si", "Si", "Si", "Si", "Si", "Si", "Si", "Si", "Si", "Si", "Si", "Si", "Si", "Si", "Si", "Si", "Si", "Si", "Si", "Si", "Si", "Si", "Si", "Si", "Si", "Si", "Si", "Si", "Si", "Si", "Si", "Si", "Si", "Si", "Si", "Si", "Si", "Si", "Si", "Si", "Si", "Si", "Si", "Si", "Si", "Si", "Si", "Si", "Si", "Si", "Si", "Si", "Si", "Si", "Si", "Si", "Pt", "Si", "Pt", "Pt", "Pt", "Pt", "Pt", "Si", "Si", "Pt", "Si", "Si", "Si", "Pt", "Si", "Pt", "Pt", "Si", "Pt", "Pt", "Pt", "Pt", "Pt", "Pt", "Sn", "Sn", "Sn", "Sn", "Sn", "Pt", "Pt", "Pt", "Pt", "Pt", "Pt", "Pt", "Pt", "Pt", "Pt", "Sn", "Sn", "Sn", "Sn", "Sn", "Pt", "Pt", "Pt", "Pt", "Pt", "Pt", "Pt", "Pt", "Pt", "Pt", "Pt", "Pt", "Pt", "Pt", "Pt"], "cartesian_positions_angstrom": [[0.613, 4.875, -15.433], [-4.082, 10.788, -15.407], [-4.896, 5.542, -15.292], [-2.666, 2.486, -15.32], [-1.648, 8.305, -15.257], [-2.113, 5.679, -15.408], [0.0, 2.028, -15.125], [-2.933, 9.643, -13.275], [-0.04, 9.288, -13.175], [-1.367, 5.699, -13.238], [2.731, 8.032, -13.066], [-5.996, 4.532, -12.877], [0.742, 4.771, -12.81], [-3.63, 5.908, -12.862], [-4.585, 8.17, -12.779], [-0.064, 2.472, -12.774], [0.724, 7.122, -12.28], [-3.908, 3.706, -11.936], [-1.731, 7.58, -11.75], [-3.459, 10.965, -11.248], [-2.067, 2.404, -11.187], [-5.738, 6.742, -11.099], [-0.234, 3.736, -10.603], [-3.438, 6.472, -10.41], [-0.128, 8.755, -10.353], [-3.966, 8.854, -10.236], [-0.065, 5.972, -10.121], [2.161, 7.581, -10.158], [-5.447, 4.107, -9.994], [-1.987, 9.512, -9.036], [-6.514, 5.957, -8.843], [-1.234, 1.991, -8.849], [1.881, 5.628, -8.769], [-1.928, 5.758, -8.742], [-5.778, 3.82, -7.583], [1.985, 7.662, -7.512], [-1.948, 3.791, -7.467], [-1.925, 7.725, -7.449], [-5.82, 7.632, -7.372], [0.033, 7.715, -6.15], [-3.885, 3.835, -6.154], [-3.845, 7.686, -6.101], [-7.658, 3.832, -6.15], [-0.056, 3.867, -6.065], [0.0, 9.616, -4.76], [-3.846, 5.77, -4.76], [-3.846, 9.616, -4.76], [0.0, 1.923, -4.76], [0.0, 5.77, -4.76], [1.923, 5.77, -3.4], [-1.923, 1.923, -3.4], [-1.923, 5.77, -3.4], [-1.923, 9.616, -3.4], [-5.77, 5.77, -3.4], [1.923, 7.693, -2.04], [-1.923, 3.846, -2.04], [-1.923, 7.693, -2.04], [-5.77, 3.846, -2.04], [-5.77, 7.693, -2.04], [-3.846, 7.693, -0.68], [-7.693, 3.846, -0.68], [0.0, 3.846, -0.68], [0.0, 7.693, -0.68], [-3.846, 3.846, -0.68], [-3.846, 9.616, 0.68], [0.0, 1.923, 0.68], [0.0, 5.77, 0.68], [0.0, 9.616, 0.68], [-3.846, 5.77, 0.68], [-1.923, 5.77, 2.04], [-1.923, 9.616, 2.04], [-5.77, 5.77, 2.04], [1.923, 5.77, 2.04], [-1.923, 1.923, 2.04], [-1.923, 7.693, 3.4], [-5.77, 3.846, 3.4], [-5.77, 7.693, 3.4], [1.923, 7.693, 3.4], [-1.923, 3.846, 3.4], [0.0, 3.846, 4.76], [0.0, 7.693, 4.76], [-3.846, 3.846, 4.76], [-3.846, 7.693, 4.76], [-3.846, 11.539, 4.76], [0.034, 5.756, 6.094], [0.009, 9.626, 6.133], [-3.808, 5.768, 6.126], [-3.81, 9.618, 6.133], [-0.081, 1.917, 6.135], [-5.81, 5.745, 7.405], [1.952, 5.729, 7.467], [-1.862, 5.776, 7.45], [-1.888, 9.594, 7.535], [-1.986, 1.991, 7.607], [1.742, 7.644, 8.807], [-5.394, 3.824, 8.872], [1.952, 3.775, 8.822], [-1.75, 7.669, 8.888], [-1.9, 3.992, 8.963], [0.748, 1.614, 9.709], [-3.75, 7.134, 9.978], [0.129, 4.295, 10.315], [0.003, 7.193, 10.408], [-3.691, 4.702, 10.496], [-1.017, 9.789, 10.705], [2.787, 7.575, 10.884], [-6.377, 3.775, 11.324], [-1.684, 5.501, 11.41], [-3.619, 8.782, 11.712], [1.797, 5.448, 11.705], [1.053, 8.963, 11.783], [0.719, 2.667, 11.952], [-5.313, 5.205, 12.967], [-3.829, 6.969, 13.129], [-1.485, 7.258, 12.987], [-3.416, 3.224, 13.045], [-1.599, 9.702, 13.209], [-0.159, 4.651, 13.173], [-1.03, 1.972, 13.33], [1.274, 7.131, 13.353], [-3.585, 10.994, 13.479], [-0.695, 8.841, 15.286], [-4.33, 6.727, 15.414], [0.732, 3.106, 15.262], [-0.96, 6.049, 15.367], [-3.634, 9.325, 15.519], [-4.224, 3.954, 15.46], [2.082, 8.362, 15.593], [0.072, 4.598, 17.393], [-2.29, 7.689, 17.388], [3.086, 6.912, 17.53], [-3.041, 2.298, 17.437], [-5.327, 5.365, 17.623], [-2.605, 5.011, 17.231], [-5.001, 8.086, 17.69], [0.377, 7.274, 17.514], [-1.886, 10.398, 17.345], [-0.294, 1.911, 17.451], [-1.038, 6.156, 19.647], [-3.402, 9.144, 19.659], [1.948, 8.524, 19.588], [-4.213, 3.815, 19.65], [1.171, 3.077, 19.61], [-1.596, 3.553, 19.507], [-3.659, 6.466, 19.611], [1.634, 5.872, 19.746], [-0.744, 8.875, 19.669], [-6.879, 4.05, 19.613], [0.034, 4.522, 21.754], [-2.287, 7.66, 21.791], [3.122, 6.923, 21.96], [-2.997, 2.217, 21.932], [-5.318, 5.425, 21.623], [-2.645, 4.955, 21.851], [-4.952, 8.07, 21.783], [0.406, 7.238, 21.855], [-1.871, 10.372, 21.886], [-0.37, 1.906, 21.527]]}}], "notes_on_the_results": {"notes": ["the chemical potentials given are in the middle of the range that the two crystals allow; the search could add or remove atoms at those, as if from a reservoir, and the interface energy includes what that gained; had the two crystals been their only source, with pure elements left over, the same cells would give about −0.8 J/m², or less if those elements reacted in turn", "in all of its cells the two crystals have mixed, so the interface isn't abrupt: the barrier there is that of the mixed layer found, and not of the contact's own crystal and face, and the interface energy includes the heat of that reaction, as far as this thin cell and short search let it go"]}, "run_times": ["structure search with the learned potential PET-MAD, 5 runs (139 to 188 atoms): 568 to 1,162 s each on 16 vCPUs (AMD EPYC, Intel Xeon).", "r²SCAN relaxation in our DFT code, 3 runs (139 to 188 atoms): 216 to 554 s each on 16 vCPUs (AMD EPYC).", "r²SCAN single point in our DFT code (139 atoms): 493 s on 16 vCPUs (AMD EPYC).", "r²SCAN single point in our DFT code, 2 runs (158 to 188 atoms): 162 to 202 s each on 16 vCPUs (AMD EPYC)."]}